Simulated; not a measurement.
{"formula": "NaAgPdF6", "space_group": "P-31c", "property": "electric field gradients and quadrupole couplings", "method": {"name": "r²SCAN", "program": "dft", "known_error": "In our tests on 74 crystals, 83 quadrupole couplings of various elements lay typically 10% from the measured ones, and within 25% four times in five, though small ones can be far off."}, "notes": ["The gradients are for atoms at rest. Vzz is the tensor's principal value of largest size. A coupling is the size of eQVzz/h, for the isotope's tabulated quadrupole moment Q (Stone, IAEA, INDC(NDS)-0833, 2021).", "The remaining notes are on the crystal's structure and ground state.", "r²SCAN puts Cu's and Ag's filled d levels too high, so such a compound's gap is typically 1 to 2 eV too narrow, and can close."], "values": {"sites": {"Na": {"Vzz_1e21_V_per_m2": 0.63, "asymmetry": 0.0, "Vzz_axis": "along c", "isotope": "23Na", "quadrupole_coupling_size_MHz": 1.57, "highest_NQR_line_MHz": 0.787}, "Ag": {"Vzz_1e21_V_per_m2": -0.06, "asymmetry": 0.0}, "Pd": {"Vzz_1e21_V_per_m2": null}, "F": {"Vzz_1e21_V_per_m2": 21.1, "asymmetry": 0.18}}}, "structure": {"cell": {"a": 5.595, "c": 9.365}, "sites": [["Na", "2c", "1/3", "2/3", 0.25], ["Ag", "2b", 0, 0, 0], ["Pd", "2d", "2/3", "1/3", 0.25], ["F", "12i", 0.0466, 0.3787, 0.6343]], "relaxed_in": "r²SCAN", "starting_structure": "a calculated one from the Alexandria database"}, "ground_state": {"method": "r²SCAN", "program": "dft", "energy_above_hull_meV_per_atom": 6, "magnetic_order": "none"}, "notes_on_the_results": {"notes": ["In 10²¹ V/m², Vzz comes out as −1.25 (asymmetry 0.00) at Pd. That isn't given as a value, since it's what is left of large parts that cancel, on which our codes have disagreed."]}, "run_times": {"this_property": ["r²SCAN single point with electric field gradients (18 atoms, 196 k-points): 19 s on 4 vCPUs (Intel Xeon)."]}}